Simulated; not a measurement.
{"formula": "PtTe2Se2", "space_group": "C2/m", "property": "plasma frequency and Fermi velocity", "method": {"name": "r²SCAN+rVV10", "program": "The DFT code and BoltzTraP2 26.3.1", "known_error": "In our tests on 28 metals, its plasma frequencies missed the measured ones by 13% in the median and were mostly too high, most of all in the magnets Fe and FeSn, at 1.7 and 2.6 times the measured."}, "notes": ["BoltzTraP2 interpolated the bands from 1101 irreducible k-points. The sums over the Fermi surface are at 300 K, without spin–orbit coupling. The plasma frequency is Drude's, unscreened. All electrons are taken to have one mean free path λ, which isn't calculated. Correlations that make electrons heavier are left out."], "structure": {"cell": {"a": 10.241, "b": 4.052, "c": 6.678, "beta": 94.61}, "sites": [["Pt", "2a", 0, 0, 0], ["Te", "4i", 0.3948, 0, 0.7749], ["Se", "4i", 0.1496, 0, 0.7183]], "relaxed_in": "r²SCAN+rVV10", "starting_structure": "a calculated one from the Alexandria database"}, "values": {"plasma_frequency_eV": 2.17, "rms_fermi_velocity_1e5_m_per_s": 4.72, "resistivity_times_mean_free_path_1e-16_ohm_m2": 52.7, "lowest_plasma_frequency_eV": 1.53, "highest_plasma_frequency_eV": 2.44, "resistivity_times_mean_free_path_along_best_axis_1e-16_ohm_m2": 42.2, "resistivity_times_mean_free_path_along_worst_axis_1e-16_ohm_m2": 95.0}, "ground_state": {"method": "r²SCAN+rVV10", "program": "dft", "energy_above_hull_meV_per_atom": 105, "magnetic_order": "none"}, "notes_on_the_results": {"notes": ["The plasma frequency is 2.44 eV along b, 2.41 at 4° from the normal to the bc plane and 1.53 at 4° from c, with a root mean square of 2.17. On their own k-mesh, these sums have 0.22 states per eV and atom at the Fermi level.", "The resistivity times λ is 42.2 × 10⁻¹⁶ Ω m² at 4° from the normal to the bc plane, 44.1 along b and 95.0 at 4° from c, with a harmonic mean of 52.7."]}, "run_times": {"this_property": ["r²SCAN+rVV10 single point with band energies, 5 runs (5 atoms, 300 k-points): from 7 s (bands at 164 k-points) to 15 s (bands at 1,101 k-points) on 16 vCPUs (AMD EPYC), summing to 53 s.", "BoltzTraP2, band interpolation and Boltzmann transport, 3 runs (5 atoms): from 5 s (3 bands, 164 irreducible k-points) to 8 s (3 bands, 1,101 irreducible k-points) on 4 vCPUs (AMD EPYC), summing to 18 s.", "Together these used 15 vCPU-minutes."]}}